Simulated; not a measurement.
{"formula": "AlVO4", "space_group": "I-4", "property": "lattice thermal conductivity", "of": {"temperature_K": 300}, "method": {"name": "the phonons' Boltzmann equation by relaxation times, with three-phonon and isotope scattering, and wave-like tunnelling between branches, on forces from r²SCAN", "program": "The DFT code and phono3py 4.13, with our own scripts for the force constants", "known_error": "In our tests near 300 K, some in PBEsol, crystals that were too anharmonic for this method or had imaginary modes came out at 0.3 to 4 times the measured value."}, "notes": ["The crystal is taken as perfectly ordered, and any mixing of its elements on one kind of site, as in a solid solution, would usually lower the conductivity, and greatly if their masses differ widely.", "Wavevectors q are in the reciprocal axes of the conventional cell.", "The remaining notes are on the crystal's structure and ground state.", "In our tests on thirteen oxides of pentavalent V, the gap in r²SCAN was from 13% narrower than the measured one to 30% wider, and more often wider."], "caution": "Some of these results are doubtful; see the notes after them.", "values": {"conductivity_W_per_m_K": null}, "structure": {"cell": {"a": 5.547, "c": 7.937}, "sites": [["Al", "2a", 0, 0, 0], ["V", "2c", 0, 0.5, 0.25], ["O", "8g", 0.0439, 0.2536, 0.1267]], "relaxed_in": "r²SCAN", "starting_structure": "a calculated one from the Alexandria database"}, "ground_state": {"method": "r²SCAN", "program": "dft", "energy_above_hull_meV_per_atom": 40, "magnetic_order": "none"}, "notes_on_the_results": {"notes": ["The conductivity isn't settled, since the fitted force constants give imaginary phonons, among them one of 13i cm⁻¹ at the zone-boundary point q = (0, 0, 1) (in the Brillouin zone of I-4), with 72% of its kinetic energy on O and 18% on V, so the crystal may be unstable at 0 K in this method, though the error from the fit or the k-points can be as large in a soft mode.", "With the imaginary modes simply left out, phono3py gives 2.0 W/(m K) at 300 K, as a mean over directions, with principal values from 1.8 to 2.2. That is by relaxation times and tunnelling, and without four-phonon scattering. It may be far off, and counts as no value. In our test in DFT, five real crystals with modes of up to 110i cm⁻¹ came out at 0.3 to 1.9 times their measured conductivities.", "In its harmonic spectrum, by frozen waves, a mode at Γ or on the zone's boundary is too soft, beside the calculation's noise, to be sure of its frequency or that it's real.", "The remaining notes are on the crystal's structure and ground state.", "The crystal lies 40 meV per atom above another structure of this formula, one from the Materials Project in space group P-1."]}, "run_times": {"this_property": ["Drawing of randomly displaced supercells: 2 s on 4 vCPUs (AMD EPYC).", "r²SCAN single point, 248 runs: from 8 s (18 atoms, 9 k-points) to 30 s (30 atoms, 9 k-points) on 4 vCPUs (Intel Xeon), summing to 71 min.", "r²SCAN DFPT permittivity and Born charges with their ground state (6 atoms, 4×4×4 k-mesh, further k-points of its own for the field's response): 13 s on 4 vCPUs (Intel Xeon).", "phono3py, harmonic phonons, after a fit of force constants to given forces (6 atoms, 2,178 q-points): 48 s on 16 vCPUs (AMD EPYC).", "phono3py, phonon Boltzmann transport by relaxation times with three-phonon scattering, after a fit of force constants to given forces (6 atoms, 2,178 q-points): 4.5 min on 16 vCPUs (AMD EPYC).", "Together these used 6.2 vCPU-hours."]}}